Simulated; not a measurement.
{"material": "amorphous As₃₂In₅Se₆₃", "nominal_atomic_percent": {"As": 32.0, "In": 5.0, "Se": 63.0}, "how_its_cells_were_made": "A learned potential (a NEP) cooled 6 melts of about 100 atoms (starting temperature 1200 K) at 0.7 K/ps, under 0.3 GPa, and another, PET-MAD, annealed them. VASP, in r²SCAN+rVV10 without spin, then relaxed each glass's atoms and volume at 0 K. The melts were cooled under a load, which was chosen to bring six trial glasses near their measured densities. So fast a quench leaves more disorder than a real glass has, and the composition may really crystallise or unmix.", "cell": "Number 1 of 6. One cell's values scatter about the glass's.", "atoms_in_the_cell": {"As": 31, "In": 5, "Se": 61}, "structure": {"method": "A learned potential's quench, last relaxed in r²SCAN+rVV10 by our DFT code.", "cubic_cell_side_angstrom": 14.129, "positions_angstrom": {"As": [[14.01, 1.76, 3.18], [5.45, 4.23, 1.93], [8.66, 11.73, 0.12], [10.78, 1.54, 9.5], [2.82, 11.16, 11.02], [3.21, 7.01, 1.45], [11.96, 10.95, 12.7], [12.59, 2.44, 12.17], [12.65, 4.17, 5.27], [3.52, 0.36, 13.36], [0.87, 4.1, 7.68], [5.84, 12.14, 9.06], [9.77, 5.44, 1.96], [5.62, 7.95, 6.38], [9.11, 10.05, 6.5], [4.04, 5.44, 8.45], [3.67, 0.57, 8.45], [13.49, 11.18, 7.3], [11.26, 7.54, 4.66], [12.72, 0.87, 1.27], [12.76, 11.91, 1.87], [9.52, 3.89, 12.56], [9.05, 1.15, 0.46], [5.47, 10.55, 13.86], [6.57, 2.95, 9.07], [4.02, 3.12, 10.76], [0.48, 10.57, 4.16], [6.64, 8.83, 10.82], [12.41, 5.83, 11.22], [1.13, 9.12, 13.51], [8.37, 0.62, 7.09]], "In": [[13.28, 1.08, 6.68], [4.35, 12.88, 2.03], [14.13, 9.1, 10.03], [7.81, 6.91, 13.42], [1.83, 5.14, 4.14]], "Se": [[7.12, 9.33, 7.73], [0.59, 13.17, 7.42], [9.18, 13.32, 1.85], [4.13, 4.77, 5.35], [2.4, 8.75, 11.33], [0.1, 1.83, 13.77], [6.98, 11.21, 10.98], [14.08, 4.07, 11.25], [5.93, 11.55, 5.38], [1.27, 6.81, 14.08], [13.15, 6.83, 9.2], [3.69, 11.09, 8.75], [5.11, 2.14, 7.32], [4.69, 9.56, 4.83], [7.43, 2.89, 4.26], [11.66, 10.65, 8.96], [3.59, 10.44, 1.22], [5.62, 5.76, 3.83], [0.08, 5.93, 6.09], [10.54, 5.75, 13.78], [10.89, 2.41, 1.42], [12.72, 0.57, 10.59], [4.44, 13.17, 4.61], [12.03, 1.24, 4.44], [0.93, 9.49, 7.49], [7.24, 4.51, 12.55], [8.84, 8.48, 11.64], [12.39, 10.97, 5.25], [10.71, 8.84, 7.89], [8.64, 0.94, 4.66], [5.39, 2.14, 3.11], [7.12, 10.47, 1.51], [3.79, 2.74, 13.09], [8.92, 0.75, 10.98], [0.74, 12.64, 3.0], [10.38, 4.77, 10.41], [7.88, 6.93, 1.87], [5.08, 14.09, 10.32], [1.49, 2.46, 6.03], [2.17, 7.67, 3.46], [10.58, 10.24, 0.43], [0.52, 11.67, 10.71], [3.97, 7.85, 8.2], [6.42, 5.34, 8.65], [3.36, 5.41, 10.83], [10.2, 0.01, 12.79], [13.69, 12.18, 13.8], [5.41, 8.19, 12.98], [9.04, 8.58, 4.59], [12.73, 3.31, 8.01], [2.15, 1.92, 9.77], [13.51, 9.6, 2.29], [8.64, 2.89, 7.7], [2.76, 0.81, 1.48], [13.68, 4.2, 2.85], [3.02, 4.53, 1.63], [5.72, 13.68, 14.05], [11.52, 7.09, 2.32], [10.52, 5.34, 5.33], [10.67, 13.99, 7.7], [12.98, 8.7, 12.69]]}}, "density": {"method": "The volume that VASP's r²SCAN+rVV10 gave after the learned potential's quench.", "known_error": "It was about 4% under the measured density in 32 chalcogenide glasses and films.", "g_per_cm3": 4.54}, "thermal_conductivity": {"method": "Calculated by the harmonic theory of Allen and Feldman, in r²SCAN+rVV10 without spin, by our plane-wave PAW DFT code. That relaxed the cell's atoms again at its volume, to 0.003 eV/Å, and found its force constants by perturbation theory, at 300 eV and Γ. They were interpolated to 4×4×4 wavevectors, with the long-ranged forces of the Born charges. A mode's diffusivity sums its couplings to the others by the heat flux, and we gave that sum's delta function a Gaussian's standard deviation of 0.4 meV, which is four spacings of the lower half of the modes. The modes have Bose–Einstein statistics, and the structure is frozen at every temperature. Anharmonicity, the long free paths of sound waves, any electrons' heat and a film's interfaces are left out.", "known_error": "It usually reads low, and it failed its check on changes. For about 35 chalcogenide glasses and films at room temperature, it gave a median of about 0.75 of the measured value, and 0.6 to 1.15 for eight in ten. Most bulk selenides read about 0.7, as did Ge₂Sb₂Te₅, the best-measured film, while one laboratory's films and two Te-rich glasses mostly read high. It followed the changes among bulk Ge–Ga–Se glasses, but among like tellurides it did worse than assuming none. Other temperatures are unchecked, and many such glasses soften or crystallise below 600 K.", "cautions": ["Some of these results are doubtful; see the notes after them."], "at_300_k_w_per_m_k": 0.162, "along_x_y_and_z_at_300_k_w_per_m_k": [0.136, 0.16, 0.19], "by_temperature_w_per_m_k": {"100 K": 0.145, "150 K": 0.154, "200 K": 0.158, "250 K": 0.161, "300 K": 0.162, "400 K": 0.163, "500 K": 0.164, "600 K": 0.164}, "notes_on_the_results": {"cautions": ["In this cell, some interpolated modes away from Γ are imaginary, and are left out."]}}, "dielectric_response": {"method": "Perturbation theory in r²SCAN+rVV10 by our DFT code, on one shifted k-point, with the ions' part from the harmonic modes at Γ. One soft mode can dominate that part in a cell.", "known_error": "These weren't checked against measurements, and defect levels in a quenched cell's gap can inflate them. In 99 chalcogenide cells the electronic constant was a median 6% above that of a method in VASP, and the static one 9%. In this cell, the program warned that the k-points may be too few for this response.", "electronic_dielectric_constant": 8.59, "static_dielectric_constant": 14.4, "mean_born_charges_e": {"As": 1.85, "In": 3.09, "Se": -1.19}}, "run_times": ["r²SCAN+rVV10 relaxation, perturbation theory with a field and Allen–Feldman sums in our DFT code (97 atoms): 1,151 s on 16 vCPUs (AMD EPYC)."]}